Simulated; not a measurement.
{"material": "amorphous Ge₈Se₉₂", "family": "infrared chalcogenide glasses", "design": {"base": "Se", "second": "Ge", "second_percent": 8, "third": null, "third_percent": 0, "fourth": null, "fourth_percent": 0}, "nominal_atomic_percent": {"Ge": 8.0, "Se": 92.0}, "method": "One cell of this glass, which learned potentials quenched from the melt and DFT then relaxed. One cell's values scatter about the glass's. The melts were cooled under a load, which was chosen to bring six trial glasses near their measured densities. So fast a quench leaves more disorder than a real glass has, and the composition may really crystallise or unmix. VASP then calculated the cells in r²SCAN+rVV10 at one k-point, without spin. A cell counts as relaxed if no force is over 0.15 eV/Å. A learned potential proposes how the ions follow a strain or a field, and directions in which it slides are pinned. That can leave one cell's modulus a fifth too high. The moduli are Voigt's averages, an upper bound. Neighbours are counted within 0.4 Å of the sum of their covalent radii but not across four-membered rings, and their means are over the atoms. The mean bond length averages each kind of bond's median. The formation energy is from the elements' crystals and molecules, whose runs had their own cutoff and k-meshes, with no correction. The electrons' responses are plain r²SCAN's. The spectrum is of independent electrons on a finer mesh, with the empty bands raised by HSE06's shift. Tauc's line is fitted where α is 100,000 to 400,000 per cm. The index is at 1550 nm, from that spectrum alone. The index leaves out the defects' absorption, below the Tauc gap or under 0.25 eV in r²SCAN. A nearly gapless cell's index can be a fifth from the others'.", "check_against_measurements": {"summary": "Against measurements on chalcogenide films and glasses, this method's mean error, and its root-mean-square error in a change, were: density 3% low and 4% (32 cases, and 1 with no value); Young's modulus 14% low and 20% (32 cases); index 7% high and 11% (18 cases); dielectric constant κ 4% high and 24% (8 cases, and 2 with no value); Tauc gap 22% low and 29% (27 cases). Over amorphous materials of all sorts, they were 1% high and 2% for 50 bond lengths, and 1% high and 13% for 53 coordination numbers. Between like materials the Tauc gap did no better than predicting no change. There were too few cases to judge dielectric constant κ. No formation energy or thermal conductivity was compared.", "properties": {"density": {"bar": "met", "least_change_taken_as_resolved": "10%"}, "Young's modulus": {"bar": "missed, with an error in a change of 20%, against a bar of 13% and 44% for predicting no change", "least_change_taken_as_resolved": "22%"}, "refractive index": {"bar": "missed, with an error in a change of 11%, against a bar of 3.5% and 22% for predicting no change", "least_change_taken_as_resolved": "13%"}, "mean bond length": {"bar": "missed, with an error in a change of 2.7% among films, against a bar of 2% and 22% for predicting no change", "least_change_taken_as_resolved": "4%"}, "mean coordination number": {"bar": "missed, with an error in a change of 13% (15% among films), against a bar of 10% and 69% for predicting no change", "least_change_taken_as_resolved": "17%"}}, "failed": {"Tauc gap, between like materials": "an error in a change of 29%, against a bar of 9% and 24% for predicting no change"}}, "atoms_in_the_cell": {"Ge": 8, "Se": 92}, "density_g_per_cm3": 4.228, "youngs_modulus_gpa": 10.995, "mean_coordination": 2.16, "mean_bond_length_angstrom": 2.366, "formation_energy_ev_per_atom": 0.012, "bulk_modulus_gpa": 10.29, "shear_modulus_gpa": 4.159, "failures": [], "structure_from_the_learned_potential": {"cubic_cell_side_angstrom": 14.584, "positions_angstrom": {"Ge": [[4.292, 5.646, 10.517], [13.52, 5.63, 1.06], [6.619, 2.502, 12.373], [9.171, 12.454, 7.102], [10.77, 11.84, 2.637], [12.677, 13.415, 9.334], [11.749, 7.523, 11.803], [9.102, 7.459, 10.261]], "Se": [[0.882, 2.699, 0.349], [11.746, 2.033, 10.598], [0.201, 0.277, 5.178], [8.839, 6.11, 8.283], [12.491, 4.29, 13.926], [0.921, 3.287, 7.079], [13.68, 6.43, 10.91], [8.569, 0.066, 14.081], [4.945, 0.201, 9.416], [10.82, 9.075, 10.257], [14.095, 7.745, 0.092], [9.6, 2.374, 6.654], [1.033, 12.295, 13.707], [5.852, 2.607, 6.804], [13.067, 6.486, 4.658], [6.995, 8.546, 10.574], [7.601, 10.733, 7.473], [1.154, 4.762, 1.501], [6.762, 2.45, 2.276], [13.712, 10.477, 11.178], [1.429, 0.931, 6.987], [11.358, 11.515, 6.867], [2.514, 7.474, 4.921], [9.915, 6.007, 11.975], [9.193, 3.903, 4.92], [9.789, 2.028, 13.717], [1.62, 14.093, 12.329], [12.426, 0.099, 14.187], [10.957, 6.054, 7.36], [9.127, 13.944, 8.99], [9.309, 7.202, 1.34], [12.043, 5.269, 2.893], [11.182, 0.589, 1.591], [5.672, 12.599, 9.871], [1.197, 4.026, 4.874], [11.378, 7.778, 5.616], [6.159, 10.806, 13.311], [10.608, 12.787, 10.397], [6.385, 0.48, 7.497], [12.061, 13.753, 3.209], [3.912, 12.512, 1.102], [1.897, 8.159, 2.762], [8.66, 11.864, 3.774], [13.657, 0.667, 10.49], [7.193, 0.189, 12.17], [7.246, 7.357, 5.866], [3.943, 9.942, 7.8], [7.21, 9.813, 0.611], [4.465, 3.267, 13.117], [5.572, 0.891, 3.559], [3.353, 7.487, 11.658], [13.895, 11.079, 4.253], [12.197, 3.636, 8.958], [1.052, 11.61, 2.762], [8.026, 3.6, 13.958], [4.201, 6.08, 8.202], [4.419, 6.655, 0.523], [2.642, 6.405, 13.62], [6.307, 7.493, 3.694], [7.703, 10.587, 11.597], [7.067, 3.322, 10.201], [11.947, 2.469, 6.94], [8.992, 2.491, 3.037], [6.027, 12.312, 2.186], [4.172, 0.081, 0.224], [8.783, 13.767, 5.137], [13.655, 7.418, 8.763], [3.353, 3.492, 11.084], [1.685, 0.722, 3.308], [3.963, 14.082, 12.546], [2.665, 11.189, 6.252], [0.644, 13.785, 1.907], [14.541, 3.587, 12.984], [8.705, 9.142, 6.028], [3.838, 8.692, 1.53], [1.137, 8.48, 8.588], [1.115, 10.358, 12.373], [12.06, 8.604, 13.951], [8.214, 7.951, 14.027], [4.253, 12.639, 5.411], [3.218, 5.248, 4.665], [5.265, 11.028, 3.955], [1.876, 6.223, 8.129], [7.625, 5.98, 2.466], [3.823, 11.135, 9.8], [14.263, 11.637, 9.203], [4.317, 2.145, 5.067], [12.189, 9.957, 3.081], [10.176, 11.724, 0.331], [12.335, 12.308, 14.213], [12.217, 13.709, 7.004], [6.653, 5.502, 10.951]]}}, "structure_relaxed_by_dft": {"cubic_cell_side_angstrom": 14.552, "positions_angstrom": {"Ge": [[4.275, 5.677, 10.445], [13.5, 5.632, 1.13], [6.571, 2.516, 12.249], [9.202, 12.414, 7.108], [10.724, 11.825, 2.672], [12.683, 13.396, 9.377], [11.766, 7.45, 11.841], [9.092, 7.512, 10.302]], "Se": [[0.897, 2.705, 0.35], [11.7, 2.067, 10.551], [0.66, 0.079, 5.372], [8.684, 6.313, 8.252], [12.427, 4.284, 14.004], [0.908, 3.315, 7.063], [13.716, 6.365, 10.99], [8.479, 14.457, 13.794], [4.835, 14.536, 9.26], [10.906, 9.017, 10.254], [14.06, 7.771, 0.187], [9.477, 2.41, 6.681], [0.921, 12.392, 13.727], [5.85, 2.528, 6.833], [13.038, 6.484, 4.75], [7.094, 8.735, 10.746], [7.531, 10.727, 7.258], [1.19, 4.779, 1.47], [6.9, 2.173, 2.186], [13.754, 10.401, 11.205], [1.749, 1.072, 7.126], [11.372, 11.447, 6.893], [2.481, 7.541, 4.923], [9.911, 5.951, 11.928], [9.048, 3.915, 4.912], [9.74, 1.861, 13.54], [1.531, 14.137, 12.284], [12.391, 0.01, 14.144], [10.749, 6.092, 7.233], [9.117, 13.877, 9.013], [9.364, 7.146, 1.337], [12.044, 5.22, 2.993], [11.137, 0.522, 1.542], [5.601, 12.377, 9.796], [1.252, 4.016, 4.838], [11.291, 7.829, 5.54], [6.453, 11.077, 13.388], [10.623, 12.813, 10.473], [6.328, 0.354, 7.379], [12.069, 13.7, 3.197], [3.853, 12.395, 0.96], [1.76, 8.2, 2.786], [8.604, 11.995, 3.795], [13.639, 0.734, 10.487], [7.07, 0.199, 11.925], [7.181, 7.346, 5.74], [3.807, 9.759, 7.664], [7.183, 9.739, 0.724], [4.457, 3.296, 13.068], [5.647, 0.78, 3.599], [3.285, 7.545, 11.515], [13.871, 11.002, 4.253], [12.127, 3.667, 8.894], [0.959, 11.577, 2.658], [8.009, 3.453, 13.899], [4.188, 6.026, 8.106], [4.32, 6.816, 0.453], [2.59, 6.453, 13.487], [6.294, 7.384, 3.54], [8.036, 10.711, 11.761], [7.082, 3.445, 10.131], [11.831, 2.507, 6.881], [9.069, 2.459, 3.047], [5.914, 12.272, 2.188], [4.045, 0.064, 0.212], [8.904, 13.85, 5.204], [13.582, 7.271, 8.795], [3.304, 3.555, 11.049], [2.102, 0.45, 3.433], [3.88, 14.125, 12.48], [2.541, 11.193, 6.255], [0.599, 13.875, 2.109], [14.452, 3.581, 12.993], [8.613, 9.187, 5.729], [3.648, 8.804, 1.522], [1.03, 8.43, 8.529], [1.147, 10.412, 12.481], [11.996, 8.559, 13.978], [8.218, 7.951, 14.026], [4.229, 12.609, 5.561], [3.209, 5.317, 4.623], [5.215, 11.062, 4.024], [1.849, 6.174, 8.122], [7.676, 5.874, 2.401], [3.781, 10.898, 9.711], [14.291, 11.632, 9.27], [4.426, 2.249, 4.932], [12.137, 9.92, 3.084], [10.066, 11.664, 0.375], [12.191, 12.163, 14.082], [12.281, 13.627, 7.033], [6.6, 5.586, 11.013]]}}, "run_times": ["melt and quench on a learned NEP in LAMMPS, and an anneal on PET-MAD-S 1.6, 6 runs (100 atoms): 702 to 1,463 s each on 4 vCPUs (AMD EPYC, Intel Xeon).", "r²SCAN+rVV10 relaxation in VASP, 6 runs (100 atoms): 547 to 2,781 s each on 16 vCPUs (AMD EPYC, Intel Xeon).", "r²SCAN response to a field in VASP, with no result, 2 runs: 156 to 4,173 s each on 16 vCPUs (AMD EPYC, Intel Xeon).", "r²SCAN+rVV10 elastic constants in VASP, 6 runs (100 atoms): 641 to 1,392 s each on 16 vCPUs (AMD EPYC, Intel Xeon).", "HSE06 levels in VASP, 4 runs (100 atoms): 151 to 530 s each on 16 vCPUs (AMD EPYC, Intel Xeon).", "r²SCAN optical spectrum in VASP, 4 runs (100 atoms): 411 to 711 s each on 16 vCPUs (Intel Xeon).", "r²SCAN response to a field in VASP, 2 runs (100 atoms): 1,929 to 1,934 s each on 16 vCPUs (AMD EPYC, Intel Xeon).", "r²SCAN+rVV10 force constants in VASP, 2 runs (100 atoms): 396 to 436 s each on 16 vCPUs (AMD EPYC, Intel Xeon)."]}